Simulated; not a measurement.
{"material": "amorphous Si₄₅H₂₈N₂₇ at 1.981 g/cm³", "nominal_atomic_percent": {"H": 28.0, "N": 27.0, "Si": 45.0}, "how_its_cells_were_made": "Learned potentials (NEPs) cooled 6 melts of about 124 atoms (starting temperature 3100 to 3500 K) at 6.7 to 31 K/ps, at the stated density. Of several coolings of each, the amorphous one of lowest energy was annealed by the learned potential PET-MAD. The amorphous ones were 6 from NEP89. VASP, in r²SCAN+rVV10 without spin, then relaxed each glass's atoms at 0 K. Springs hindered gas molecules from forming while it was hot. The density is an input. So fast a quench leaves far more dangling bonds than a real film has, and the composition may really crystallise or unmix.", "cell": "Number 4 of 5. One cell's values scatter about the glass's.", "atoms_in_the_cell": {"H": 34, "N": 34, "Si": 55}, "structure": {"method": "A learned potential's quench, last relaxed in r²SCAN+rVV10 by our DFT code.", "cubic_cell_side_angstrom": 11.988, "positions_angstrom": {"H": [[8.56, 8.41, 6.6], [8.72, 1.72, 10.49], [1.17, 0.21, 4.14], [9.13, 8.23, 4.4], [10.24, 2.49, 7.82], [3.9, 6.23, 10.59], [1.22, 0.36, 9.08], [6.56, 2.92, 8.52], [3.37, 11.44, 11.22], [6.97, 1.63, 7.54], [6.72, 5.41, 0.16], [6.38, 8.55, 7.6], [1.42, 3.72, 8.43], [3.51, 4.58, 11.24], [4.97, 8.31, 10.14], [11.69, 2.7, 3.42], [1.42, 3.99, 1.46], [8.12, 10.72, 8.55], [7.85, 6.64, 8.93], [4.74, 9.96, 6.84], [5.59, 11.6, 8.93], [5.67, 5.37, 3.91], [8.95, 4.89, 7.67], [2.81, 11.4, 3.61], [1.72, 5.28, 10.33], [7.36, 10.32, 10.61], [6.72, 1.21, 0.78], [3.24, 4.65, 5.39], [8.4, 6.24, 5.57], [9.44, 3.94, 0.92], [5.8, 9.64, 11.78], [2.55, 11.63, 6.54], [5.84, 1.57, 11.19], [8.18, 4.48, 9.93]], "N": [[1.2, 2.76, 8.18], [4.07, 3.98, 11.83], [9.77, 2.58, 5.19], [5.09, 10.25, 4.24], [5.35, 3.46, 2.12], [2.65, 2.15, 5.9], [7.76, 3.73, 3.66], [1.42, 7.57, 1.76], [6.55, 8.04, 4.96], [3.71, 8.01, 3.46], [4.96, 0.44, 6.01], [3.51, 1.42, 1.0], [7.87, 6.41, 3.04], [7.13, 10.58, 6.07], [7.42, 1.11, 4.82], [5.28, 3.03, 4.91], [11.92, 1.21, 6.24], [4.89, 0.92, 3.32], [2.2, 2.21, 10.69], [4.19, 10.69, 1.6], [0.25, 3.87, 5.73], [6.12, 5.91, 0.82], [9.28, 0.27, 6.83], [3.59, 1.19, 8.37], [8.53, 7.52, 0.7], [1.17, 5.31, 3.71], [10.36, 4.95, 3.71], [3.46, 5.61, 1.95], [9.03, 4.82, 1.23], [6.07, 8.45, 2.16], [2.98, 3.11, 3.29], [4.98, 1.6, 10.64], [3.85, 8.08, 0.5], [6.47, 1.93, 8.36]], "Si": [[11.98, 7.56, 8.31], [11.22, 1.08, 0.23], [9.62, 0.52, 10.5], [3.42, 0.83, 6.7], [4.8, 4.8, 1.17], [3.12, 7.3, 1.9], [11.26, 9.87, 8.42], [0.49, 8.24, 3.13], [0.04, 11.91, 5.06], [2.42, 8.58, 4.52], [0.61, 2.7, 11.28], [7.09, 7.11, 1.65], [5.39, 8.6, 3.76], [2.23, 4.51, 2.6], [8.77, 4.94, 2.94], [9.44, 1.06, 2.17], [5.72, 1.38, 4.78], [8.32, 11.7, 5.46], [6.05, 3.97, 3.65], [10.81, 6.26, 9.91], [11.65, 6.01, 3.14], [2.17, 8.77, 6.81], [8.31, 10.86, 11.62], [11.28, 8.15, 11.22], [5.43, 10.8, 5.84], [0.17, 6.63, 0.84], [1.19, 5.34, 5.51], [0.43, 5.03, 11.08], [10.27, 1.67, 6.59], [3.08, 11.71, 0.67], [2.07, 1.58, 9.09], [8.53, 2.23, 4.04], [9.65, 6.19, 0.37], [11.07, 9.9, 2.17], [11.06, 3.52, 4.49], [7.17, 8.88, 6.4], [3.78, 7.69, 10.78], [10.11, 11.42, 3.75], [8.04, 7.23, 4.52], [1.98, 8.43, 9.34], [8.79, 5.49, 9.02], [0.2, 9.93, 6.27], [4.24, 11.31, 3.2], [1.02, 2.52, 6.48], [7.48, 0.08, 1.41], [3.53, 3.25, 4.92], [3.72, 2.33, 11.51], [0.64, 11.17, 0.58], [5.19, 1.04, 9.05], [0.28, 7.5, 5.96], [4.17, 2.19, 2.39], [5.02, 9.28, 0.98], [9.5, 9.01, 0.48], [0.56, 9.97, 10.43], [9.44, 11.38, 8.37]]}}, "density": {"method": "It's an input.", "g_per_cm3": 1.98}, "pressure": {"method": "The static pressure at that density, in r²SCAN+rVV10 by our DFT code.", "known_error": "It was within 1.5 GPa of VASP's in 19 films. It depends on the quench, and isn't a prediction of a deposited film's stress.", "gpa": -1.4}, "thermal_conductivity": {"method": "Calculated by the harmonic theory of Allen and Feldman, in r²SCAN+rVV10 without spin, by our plane-wave PAW DFT code. That relaxed the cell's atoms again at its volume, to 0.003 eV/Å, and found its force constants by perturbation theory, at 500 eV and the k-point (¼, ¼, ¼). They were interpolated to 4×4×4 wavevectors. The long-ranged forces of the Born charges are left out in this cell, where the filled and empty levels at that k-point, which may be a defect's, lie within 0.5 eV, and the levels there are smeared by 0.05 eV. A mode's diffusivity sums its couplings to the others by the heat flux, and we gave that sum's delta function a Gaussian's standard deviation of 1.4 meV, which is four spacings of the lower half of the modes. The modes have Bose–Einstein statistics, and the structure is frozen at every temperature. Anharmonicity, the long free paths of sound waves, any electrons' heat and a film's interfaces are left out.", "known_error": "It failed its check, and can read far too low. For 17 films of silicon nitride, silicon and carbon at room temperature, it gave a median 0.7 of the measured value, and 0.4 to 1.0 for eight in ten. It told them apart no better than one constant does. Hydrogenated silicon came out at a third of the measured value, and a bulk diamond-like carbon at under a tenth. Three carbon films read 0.8 to 1.5 at room temperature, and 0.4 to 0.9 at 100 K.", "at_300_k_w_per_m_k": 0.578, "along_x_y_and_z_at_300_k_w_per_m_k": [0.601, 0.624, 0.508], "by_temperature_w_per_m_k": {"100 K": 0.295, "150 K": 0.41, "200 K": 0.487, "250 K": 0.54, "300 K": 0.578, "400 K": 0.627, "500 K": 0.655, "600 K": 0.673}}, "notes_on_the_results": {"remarks": ["One melt gave no relaxation. The relaxation stalled."]}, "run_times": ["r²SCAN+rVV10 relaxation, perturbation theory and Allen–Feldman sums in our DFT code (123 atoms): 1,951 s on 16 vCPUs (AMD EPYC)."]}